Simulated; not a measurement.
{"formula": "LuCoC2", "space_group": "Amm2", "property": "sound speeds, the Debye temperature, and rough estimates of the thermal conductivity", "method": {"name": "Christoffel's equation for sound, starting from the crystal as relaxed in vdW-DF-cx", "program": "VASP 6.6.1", "run_in": "vdW-DF-cx", "by_quantity": ["Debye temperature, longitudinal speed of sound, transverse speed of sound: vdW-DF-cx, from the elastic constants"], "in_general": "The elastic constants, from strained cells in the ground state's own method, give the speeds and the Debye temperature. Cahill's model gives the conductivity of a glass, and Slack's formula a rough one for the crystal, with no scattering calculated and the anharmonicity guessed from Poisson's ratio. In our test on 51 measured crystals, with r²SCAN's elastic constants, Slack's was typically off by a factor of 2.6, either way. The ground state's own program gives the stresses. Our own scripts fit the elastic constants to them, and apply the published formulas."}, "values": {"longitudinal_sound_speed_of_a_polycrystal_in_km/s": 5.88, "shear_sound_speed_of_a_polycrystal_in_km/s": 3.35, "Debye_mean_of_the_sound_speeds_in_km/s": 3.69, "highest_sound_speed_in_any_direction_in_km/s": 6.93, "lowest_sound_speed_in_any_direction_in_km/s": 3.06, "acoustic_impedance_of_a_polycrystal_in_MRayl": 56.6, "Debye_temperature_from_the_elastic_constants_in_K": 492, "least_lattice_thermal_conductivity_at_300_K_by_Cahill's_model_in_W/(m_K)": 1.19, "lattice_thermal_conductivity_at_300_K_by_Slack's_formula_in_W/(m_K)": null}, "structure": {"cell": {"a": 3.393, "b": 4.452, "c": 5.897}, "sites": [["Lu", "2a", 0, 0, 0], ["Co", "2b", 0.5, 0, 0.3833], ["C", "4e", 0.5, 0.1555, 0.6939]], "relaxed_in": "vdW-DF-cx", "starting_structure": "a calculated one from the Materials Project"}, "notes_on_the_results": {"notes": ["Sound, from the elastic constants by VASP's vdW-DF-cx: in a polycrystal 5.88 km/s lengthwise and 3.35 in shear, from a bulk modulus of 189 GPa, a shear modulus of 108 GPa and a density of 9.62 g/cm³. Its acoustic impedance is 56.6 MRayl.", "The three waves' speeds in km/s are 4.92, 3.15 and 3.11 along a; 6.83, 3.91 and 3.11 along b; 6.19, 3.91 and 3.15 along c. Over all directions they range from 3.06 to 6.93.", "Debye temperature: 492 K, from a mean speed of 3.69 km/s, which is over the single crystal's directions and weights the slowest waves most.", "Cahill's model gives 1.19 W/(m K) at 300 K for the conductivity that its lattice would have as a glass, which is roughly the least that it could have.", "In vdW-DF-cx it is a metal, whose electrons carry and scatter heat, so Slack's estimate is left out."]}, "run_times": {"this_calculation": ["The learned potential PET-OMat, finite-difference Hessian to precondition DFT's relaxation, 6 runs (4 atoms): 7 to 9 s each on 4 vCPUs (Intel Xeon), summing to 52 s.", "VASP, vdW-DF-cx relaxation in a fixed cell for the elastic constants, 6 runs (4 atoms, 8,800 k-points): from 47 min (3 steps) to 58 min (4 steps) on 16 vCPUs, summing to 5.3 h.", "Together these used 85 vCPU-hours."]}}